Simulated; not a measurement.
{"formula": "BaMg2In3", "space_group": "P6_3/mmc", "property": "plasma frequency and Fermi velocity", "method": {"name": "r²SCAN", "program": "The DFT code and BoltzTraP2 26.3.1", "known_error": "In our tests on 28 metals, its plasma frequencies missed the measured ones by 13% in the median and were mostly too high, most of all in the magnets Fe and FeSn, at 1.7 and 2.6 times the measured."}, "notes": ["BoltzTraP2 interpolated the bands from 2349 irreducible k-points. The sums over the Fermi surface are at 300 K, without spin–orbit coupling. The plasma frequency is Drude's, unscreened. All electrons are taken to have one mean free path λ, which isn't calculated. Correlations that make electrons heavier are left out."], "values": {"plasma_frequency_eV": 4.42, "rms_fermi_velocity_1e5_m_per_s": 6.43, "resistivity_times_mean_free_path_1e-16_ohm_m2": 17.2, "lowest_plasma_frequency_eV": 3.59, "highest_plasma_frequency_eV": 4.78, "resistivity_times_mean_free_path_along_best_axis_1e-16_ohm_m2": 15.1, "resistivity_times_mean_free_path_along_worst_axis_1e-16_ohm_m2": 23.7}, "structure": {"cell": {"a": 4.981, "c": 16.317}, "sites": [["Ba", "2b", 0, 0, 0.25], ["Mg", "4f", "1/3", "2/3", 0.0735], ["In", "2a", 0, 0, 0], ["In", "4f", "1/3", "2/3", 0.6196]], "relaxed_in": "r²SCAN", "starting_structure": "a calculated one from the Alexandria database"}, "ground_state": {"method": "r²SCAN", "program": "dft", "energy_above_hull_meV_per_atom": 120, "magnetic_order": "none"}, "notes_on_the_results": {"notes": ["The plasma frequency is 4.78 eV in the ab plane and 3.59 along c, with a root mean square of 4.42. On their own k-mesh, these sums have 0.53 states per eV and atom at the Fermi level.", "The resistivity times λ is 15.1 × 10⁻¹⁶ Ω m² in the ab plane and 23.7 along c, with a harmonic mean of 17.2."]}, "run_times": {"this_property": ["r²SCAN single point with band energies (12 atoms, 192 k-points, bands at 28 k-points): 39 s on 4 vCPUs (Intel Xeon).", "r²SCAN single point with band energies, 11 runs (12 atoms, 192 k-points): from 8 s (bands at 160 k-points) to 71 s (bands at 931 k-points) on 16 vCPUs, summing to 5.1 min.", "BoltzTraP2, band interpolation and Boltzmann transport, 6 runs (12 atoms): from 4 s (11 bands, 28 irreducible k-points) to 47 s (12 bands, 2,349 irreducible k-points) on 4 vCPUs (AMD EPYC), summing to 81 s.", "Together these used 90 vCPU-minutes."]}}